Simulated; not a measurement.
{"formula": "C15H17CuN5O", "space_group": "P2_1", "property": "magnetic ground state among collinear orders", "method": {"name": "r²SCAN+rVV10", "program": "dft", "known_error": "On insulators without a U in our tests, it told rightly whether a magnet has a net moment or is an antiferromagnet in 124 of 135, missed measured ordered moments by 0.4 μB on average, and gave an order to 9 of 22 that really have none. Its competing phases and elements may have used any of our builds. Put on one zero, their energies agreed within 0.13 meV per atom in nine of ten, but about one magnetic run in fifty ended in another state."}, "notes": ["The moments are spins alone, and a site's is that within a sphere whose radius is about 0.4 of its atom's shortest bond.", "A label such as N1 counts that element's sites, in the structure's order.", "r²SCAN makes azides too stable beside N₂. So an azide can seem stable though the real one would release energy by giving off N₂.", "r²SCAN binds monovalent Cu in oxides too weakly against divalent Cu and the metal, by about 0.1 eV for each Cu atom in our test against measurement. So it makes Cu₂O unstable against CuO and Cu, though the real one is stable.", "Without a U, the gap in r²SCAN+rVV10 of a compound with moments on an open d shell can be several times too narrow."], "caution": "Some of these results are doubtful; see the notes after them.", "values": {"magnetic_order": "ferromagnetic", "kind_of_order_is_decided_in_this_method": false, "net_moment_μB_per_formula_unit": 1.0, "magnetisation_T": 0.033, "site_moments_μB": {"Cu": 0.59, "O": 0.06, "N1": 0.06, "N2": 0.03, "N5": 0.08}, "list_of_orders": [{"order": "spins opposed in none of the Cu–Cu pairs at 5.79 Å, none at 7.70 Å and all at 9.52 Å", "energy_meV_per_magnetic_atom": 0.0}, {"order": "parallel spins", "energy_meV_per_magnetic_atom": 0}, {"order": "spins opposed in none of the Cu–Cu pairs at 5.79 Å, all at 7.70 Å and none at 9.52 Å", "energy_meV_per_magnetic_atom": 0.0}, {"order": "spins opposed in none of the Cu–Cu pairs at 5.79 Å, all at 7.70 Å and all at 9.52 Å", "energy_meV_per_magnetic_atom": 0.0}, {"order": "spins opposed in all of the Cu–Cu pairs at 5.79 Å, none at 7.70 Å and all at 9.52 Å", "energy_meV_per_magnetic_atom": 1.3}]}, "structure": {"cell": {"a": 7.95, "b": 6.79, "c": 13.326, "beta": 104.56}, "sites": [["Cu", "2a", 0.0817, -0.0028, 0.3428], ["C", "2a", 0.0472, 0.3439, 0.2204], ["C", "2a", 0.1515, 0.3981, 0.3286], ["C", "2a", 0.148, 0.9731, 0.0404], ["C", "2a", 0.2004, 0.6342, 0.8226], ["C", "2a", 0.2344, 0.299, 0.7555], ["C", "2a", 0.2238, 0.8149, 0.0991], ["C", "2a", 0.2543, 0.127, 0.0221], ["C", "2a", 0.3053, 0.4659, 0.8167], ["C", "2a", 0.3164, 0.2604, 0.4906], ["C", "2a", 0.3464, 0.1351, 0.7516], ["C", "2a", 0.4005, 0.1832, 0.3342], ["C", "2a", 0.4046, 0.8073, 0.1423], ["C", "2a", 0.4311, 0.1258, 0.066], ["C", "2a", 0.4874, 0.4686, 0.8703], ["C", "2a", 0.4814, 0.6407, 0.2004], ["O", "2a", 0.0752, 0.2815, 0.7032], ["N", "2a", 0.0406, 0.6588, 0.7715], ["N", "2a", 0.1124, 0.6345, 0.5584], ["N", "2a", 0.1673, 0.7345, 0.5036], ["N", "2a", 0.2315, 0.8332, 0.4494], ["N", "2a", 0.2527, 0.2258, 0.3786], ["H", "2a", 0.0451, 0.9616, 0.8108], ["H", "2a", 0.0086, 0.9793, 0.009], ["H", "2a", 0.0624, 0.4379, 0.3755], ["H", "2a", 0.1317, 0.3231, 0.1676], ["H", "2a", 0.1449, 0.6937, 0.1147], ["H", "2a", 0.2068, 0.2768, 0.5251], ["H", "2a", 0.198, 0.2498, 0.9729], ["H", "2a", 0.2606, 0.7554, 0.8726], ["H", "2a", 0.2368, 0.5247, 0.328], ["H", "2a", 0.2877, 0.0091, 0.7057], ["H", "2a", 0.3564, 0.1699, 0.2503], ["H", "2a", 0.3962, 0.1363, 0.5257], ["H", "2a", 0.3956, 0.3943, 0.5037], ["H", "2a", 0.3985, 0.5162, 0.2057], ["H", "2a", 0.4595, 0.044, 0.3653], ["H", "2a", 0.4986, 0.3, 0.3545], ["H", "2a", 0.4942, 0.7501, 0.9496]], "relaxed_in": "r²SCAN+rVV10", "starting_structure": "a measured one from the Crystallography Open Database"}, "ground_state": {"method": "r²SCAN+rVV10", "program": "dft", "energy_above_hull_meV_per_atom": 235}, "notes_on_the_results": {"notes": ["By their coarse meshes of k-points, the list's energies can be several meV off.", "Its volume ends 7% smaller than in the measured structure from which it began. The calculation leaves out thermal and zero-point expansion.", "The magnetic order is undecided, since the lowest states are too close to rank with confidence. One of them has opposed spins and no net moment, and the values are for another.", "This is the lowest state found from ten collinear starts. The list's distances and energies, per Cu, are from rougher runs with fewer k-points, on the structure relaxed from parallel spins. With the full k-points, and relaxed only where that promised a gain, the best other state lies within 0.1 meV per Cu of it. In the rougher runs, an opposed order at 0.0 meV per Cu has a gap in r²SCAN+rVV10 that is 0.05 eV wider than parallel spins'. The list leaves out further states, from +0.7 up."]}}